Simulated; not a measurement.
{"formula": "Sr3LaAu4", "space_group": "Im-3m", "property": "relaxed structure and formation energy", "method": {"name": "r²SCAN", "program": "dft", "known_error": "On alloys and other crystals with few anions or none in our tests, it missed measured formation enthalpies by 0.05 eV per atom and volumes by 1.5% on average. Its competing phases and elements may have used any of our builds. Put on one zero, their energies agreed within 0.13 meV per atom in nine of ten, but about one magnetic run in fifty ended in another state."}, "notes": ["A learned potential took the relaxation's first steps, and DFT finished it. No distortion of lower symmetry was looked for, except any that an order of spins or orbitals brings, so the crystal may be unstable against one.", "The values with spin–orbit coupling rest on a further run, with no atom moved. All the others leave it out.", "The hull is built from a list of measured and predicted phases of these elements, in the same method. Most of those were relaxed by a learned potential and then loosely by DFT, which in a few left the potential's cell as it was.", "In our tests the cohesive energies of 22 transition metals missed by 0.4 eV per atom on average, and a compound carries its elements' errors in proportion.", "The states at the Fermi level are averaged over about 0.1 eV.", "The formation energy is relative to fcc Sr (ferromagnetic in r²SCAN, unlike the real metal; the moments lower that metal by about 8 meV per Sr atom), double hcp La and fcc Au.", "Our list of phases has no other structure of this formula, so none was compared."], "structure": {"cell": {"a": 7.575}, "sites": [["Sr", "6b", 0, 0.5, 0.5], ["La", "2a", 0, 0, 0], ["Au", "8c", 0.25, 0.25, 0.25]], "relaxed_in": "r²SCAN", "before_relaxation": {"source": "a calculated one from the Alexandria database", "space_group": "Im-3m", "cell": {"a": 7.628}, "sites": [["Sr", "6b", 0, 0.5, 0.5], ["La", "2a", 0, 0, 0], ["Au", "8c", 0.25, 0.25, 0.25]]}}, "values": {"formation_energy_eV_per_atom": -0.781, "energy_above_hull_meV_per_atom": 61, "cohesive_energy_eV_per_atom": 3.66, "band_gap_eV": 0.0, "states_at_fermi_level_per_eV_per_atom": 0.71, "unenhanced_sommerfeld_coefficient_mJ_per_K2_per_mol_of_atoms": 1.68, "density_g_per_cm3": 9.09, "volume_Å3_per_atom": 27.16, "magnetic_order": "none", "formation_energy_with_spin_orbit_eV_per_atom": -0.784, "band_gap_with_spin_orbit_eV": 0.0, "states_at_fermi_level_with_spin_orbit_per_eV_per_atom": 0.7, "dimensions_of_bonding": 3, "is_polar": false, "nearest_neighbours_Å": {"La–Au": 3.28, "Sr–Au": 3.28}, "neighbours": {"Sr": "8 Au at 3.28 Å, 4 Sr at 3.79 Å and 2 La at 3.79 Å", "La": "8 Au at 3.28 Å and 6 Sr at 3.79 Å", "Au": "6 Sr at 3.28 Å and 2 La at 3.28 Å"}, "shortest_distances_of_other_pairs_Å": {"Au–Au": 3.79}, "lowest_mixture_of_other_formulas": [{"formula": "SrAu", "space_group": "P2_1/m", "share_of_atoms": 0.75, "formation_energy_eV_per_atom": -0.822, "structure_is_from": "the Materials Project"}, {"formula": "LaAu", "space_group": "Cmcm", "share_of_atoms": 0.25, "formation_energy_eV_per_atom": -0.9, "structure_is_from": "the Materials Project"}], "energy_above_that_mixture_meV_per_atom": 61}, "notes_on_the_results": {"notes": ["No lower state came from starting with parallel spins."]}, "run_times": {"relaxation_and_ground_state": ["The learned potential PET-MAD, first guess at the structure, which DFT may not use (8 atoms): 16 s on 4 vCPUs (AMD EPYC).", "r²SCAN single point, 5 runs (8 atoms): from 5 s to 12 s (both of those: 6×6×6 k-mesh, spin-polarised, light settings) on 4 vCPUs (AMD EPYC), summing to 44 s.", "r²SCAN relaxation (8 atoms, 6×6×6 k-mesh, 4 steps): 13 s on 4 vCPUs (AMD EPYC).", "r²SCAN single point with band energies (8 atoms, 6×6×6 k-mesh, bands at 50 k-points): 16 s on 4 vCPUs (AMD EPYC).", "r²SCAN single point with density of states (8 atoms, 5×5×5 k-mesh, 10×10×10 k-mesh for the density of states): 15 s on 4 vCPUs (AMD EPYC).", "r²SCAN+SOC single point with density of states (8 atoms, 5×5×5 k-mesh, 10×10×10 k-mesh for the density of states): 15 s on 16 vCPUs (AMD EPYC).", "Together these used 11 vCPU-minutes."]}}